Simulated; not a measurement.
{"title": "On CuCl₂(001), one Cu atom takes 1 THF", "sort": "ligand addition", "process": "A model of a step in thermal atomic layer etching. Materials and reagents are varied systematically, so this pair needn't be a known or workable etch.", "surface": "CuCl₂(001). The reacting atom is one of the top Cu atoms, chosen for its low coordination. It starts with 4 Cl as neighbours, of which no Cl is terminal.", "notation": "Each energy is that of its equation's right side less the left, so it's negative where energy is released. What isn't in square brackets is a gas. THF is tetrahydrofuran.", "series": [{"series": "On chlorides, heavier halides and chlorinated surfaces, a metal atom takes 1 THF", "what_changes": "the surface", "here": "CuCl₂(001)"}, {"series": "On CuCl₂(001), one Cu atom takes 1 of a neutral base", "what_changes": "the ligand", "here": "THF"}, {"series": "On CuCl₂(001), one Cu atom takes one THF after another", "what_changes": "their number", "here": 1}], "method": {"slab": "The slab was cut from the crystal, at r²SCAN+rVV10's lattice, as a stoichiometric and nonpolar one whose ending the learned potential PET-MAD chose. Both its sides were relaxed in r²SCAN+rVV10 before its lowest atoms were held. Its ions start in high spin, all parallel. The searches for lower electronic states keep that order, and no Hubbard U is used. For this record DFT relaxed all but the 30 held atoms of the slab's 90 (Cu₃₀Cl₆₀), in a periodic cell of 13.04 by 13.04 Å at 101° (1.67 nm²) that is 27.5 Å high.", "dft": "Plane-wave PAW DFT in our DFT code, with a cutoff of 570 eV (around which the plane waves fade out), the Γ point alone, Gaussian smearing of 0.02 eV and a dipole correction. Each gas is one molecule in a box, at the same cutoff. Structures were converged on r²SCAN+rVV10's own forces, to 0.03 eV/Å unless a doubt says otherwise, by our optimiser, in which a learned potential only chooses the next point. Each energy is then a single point with a search for lower electronic states, magnetic ones included. The values in HSE06-D3(BJ), rev-vdW-DF2 and RPBE are such single points on r²SCAN+rVV10's structures, and not those methods' own minima or saddles. RPBE has no dispersion term, so can put a state that dispersion binds, as it does a large adsorbed molecule, far too high.", "search": "Each changed surface was searched with the potential PET-MAD-S 1.6, learned from r²SCAN without spin, with D3(BJ) added, in 192 to 480 relaxations from random starts, short hot dynamics, ligands placed anew and hops of anions. The lowest forms were then annealed and ranked again by a second learned potential, for further starts. Only forms in which every ligand is whole and bonded to the reacting atom, and no other metal atom has moved by over 1.6 Å, were counted. Those counts include a deeper search, from new starts and with more moves of anions, for the surface without its Cu atom and 2 Cl. The vacancy was also searched without the limit on moves, which gained 0.1 eV at most. Molecules' shapes and spins were searched with the learned potential OrbMol-v2. DFT relaxed the lowest one or few of each, and its own lowest is given. A lower form may exist.", "crystal": "The bulk crystal is CuCl₂ in the space group C2/m, relaxed in r²SCAN+rVV10, with a 7×7×4 mesh of k-points. It starts as a ferromagnet, and its largest moment in μB ends at 0.7 in HSE06-D3(BJ), 0.5 in RPBE, 0.5 in rev-vdW-DF2 and 0.6 in r²SCAN+rVV10."}, "known_errors": ["This sort of step hasn't been checked against measurements on surfaces.", "A search with twice the effort and another seed led DFT to a form of one of the changed surfaces over 0.1 eV lower in 11 of 46 repeated cases (by up to 1.33 eV). Those repeats were made without any deeper search. On halides, slabs with 1.5 to 2.1 times the atoms changed 12 cases' energies by 0.076 eV on average (2.1% of their mean size), and by at most 0.22. VASP, on the same structures and where it found the same total moments, changed 26 cases' energies by 0.035 eV on average (1.3% of their mean size), and by at most 0.18. A finer k-mesh changed 24 cases' energies by 0.007 eV on average (0.2% of their mean size), and by at most 0.08.", "With two or more ligands on the atom, one search alone can miss a far lower form. ", "Molecules and crystals passed our check of the changes between like cases, against measured or tabulated enthalpies, which include the vibrations that these energies lack. r²SCAN+rVV10's mean errors, with their shares of the enthalpies' mean size, were 0.17 eV (5%) for 19 sublimations of halides, 0.10 eV (9%) for 13 gaseous dimers and adducts, 0.31 eV (33%) for 9 gas reactions that each exchange two to four F for Cl (half of it from InF₃ alone) and 0.33 eV (35%) for 4 reactions that form gaseous acetylacetonates. In the first two groups its values mostly lie above the enthalpies. On r²SCAN+rVV10's structures the four shares were 4, 8, 50 and 52% in HSE06-D3(BJ); 11, 10, 39 and 46% in rev-vdW-DF2; 43, 42, 41 and 53% in RPBE; 4, 5, 35 and 24% in ωB97M-V.", "Energies are electronic ones, extrapolated to no smearing, with no zero-point, thermal or entropy terms and no spin–orbit coupling. They hold for this slab and coverage, and the slab's size wasn't varied for this case.", "These are differences between minima. No barrier was calculated, nor any decomposition of the ligands, and each gas is the one written molecule, though some would condense or form larger ones."], "values": [{"quantity": "energy to take up the last ligand", "definition": "[the starting surface] + THF → [the surface with 1 THF on its Cu atom]", "eV": null, "withheld_because": ["The single point of the surface with 1 THF on its Cu atom, whose energy is the one used, lies 0.33 eV above the run that made its structure, so the two are probably in different electronic states."]}, {"quantity": "energy for the atom to leave with its ligands", "definition": "[the surface with 1 THF on its Cu atom] → [the surface without its Cu atom and 2 Cl] + CuCl₂(THF)", "eV": null, "withheld_because": ["The single point of the surface with 1 THF on its Cu atom, whose energy is the one used, lies 0.33 eV above the run that made its structure, so the two are probably in different electronic states."]}, {"quantity": "energy for the atom to leave as its plain halide", "definition": "[the starting surface] → [the surface without its Cu atom and 2 Cl] + CuCl₂", "eV": {"r²SCAN+rVV10": 3.57, "HSE06-D3(BJ)": 3.71, "rev-vdW-DF2": 2.79, "RPBE": 1.26}, "agreement": "The 3 methods with dispersion agree on the sign, and span 0.92 eV, or 26% of r²SCAN+rVV10's value. RPBE, without dispersion, has the same sign as r²SCAN+rVV10."}, {"quantity": "energy of the whole removal from this site", "definition": "[the starting surface] + THF → [the surface without its Cu atom and 2 Cl] + CuCl₂(THF)", "eV": {"r²SCAN+rVV10": 2.55, "HSE06-D3(BJ)": 2.67, "rev-vdW-DF2": 2.11, "RPBE": 0.91}, "agreement": "The 3 methods with dispersion agree on the sign, and span 0.56 eV, or 22% of r²SCAN+rVV10's value. RPBE, without dispersion, has the same sign as r²SCAN+rVV10."}, {"quantity": "energy of the whole removal from the bulk crystal", "definition": "[one Cu atom's share of the bulk crystal] + THF → CuCl₂(THF)", "eV": {"r²SCAN+rVV10": 1.0, "HSE06-D3(BJ)": 1.07, "rev-vdW-DF2": 0.88, "RPBE": 0.18}, "agreement": "The 3 methods with dispersion agree on the sign, and span 0.19 eV, or 19% of r²SCAN+rVV10's value. RPBE, without dispersion, has the same sign as r²SCAN+rVV10."}], "notes": ["In 4 of the slabs the program warned of a lower magnetic state than the order that is kept.", "In the search for the surface with 1 THF on its Cu atom, the learned potential met a form 0.46 eV below its own lowest, in which a ligand was no longer bonded to the reacting atom, and which DFT didn't calculate. That form was passed over, so the state may be metastable.", "In RPBE and rev-vdW-DF2 a slab has next to no gap where r²SCAN+rVV10 gives it one, so those values are less sure.", "HSE06-D3(BJ)'s values are less sure, since the program warned of the surface without its Cu atom and 2 Cl (lower energy magnetic state).", "rev-vdW-DF2's values are less sure, since the program warned of the starting surface, the surface with 1 THF on its Cu atom, the surface without its Cu atom and 2 Cl and CuCl₂ (lower energy magnetic state, fractionally occupied shell).", "RPBE's values are less sure, since the program warned of the starting surface, the surface with 1 THF on its Cu atom, the surface without its Cu atom and 2 Cl and CuCl₂ (lower energy magnetic state, changed orbitals)."], "states": {"about": "All of these are r²SCAN+rVV10's, unless a key names another method. An atom's number is its place in the cell, and a bonded neighbour is any atom within about 1.3 times the sum of the covalent radii. Atoms' moments are Hirshfeld's. A slab's gap and edges are those of the whole thin slab at its k-points, surface states and underside included, so they aren't the material's own. Where a molecule has no bound empty level, its LUMO is a state of its box. The dipole is the whole cell's, and is positive where its positive end is on top. Numbers differ from state to state. Positions are those of the reacting atom, its ligands and their bonded neighbours, or of the atoms around a vacancy, with the vacuum along +z.", "each": [{"state": "the starting surface", "formula": "Cu₃₀Cl₆₀", "bonded_neighbours_Å": {"Cu22": "Cl46 2.28, Cl54 2.28, Cl73 2.28, Cl81 2.28"}, "bonds_that_tie_it_to_the_surface_Å": {"Cu22": [2.28, 2.28, 2.28, 2.28]}, "bader_charges_e": {"Cu22": 1.01}, "moments_muB": {"cell": 30.0, "Cu22": 0.58, "sizes on the other Cu": "0.58 to 0.58"}, "gap_eV": {"r²SCAN+rVV10": 0.87, "HSE06-D3(BJ)": 2.53}, "band_edges_from_the_vacuum_eV": {"r²SCAN+rVV10": {"highest_filled": -7.12, "lowest_empty": -6.25}, "HSE06-D3(BJ)": {"highest_filled": -7.99, "lowest_empty": -5.46}}, "dipole_e_Å": 0.0, "positions_Å": "Cu22 5.84 7.99 13.11; Cl46 7.50 8.77 11.75; Cl54 5.40 6.21 11.75; Cl73 6.27 9.77 14.47; Cl81 4.18 7.21 14.47"}, {"state": "the surface with 1 THF on its Cu atom", "formula": "Cu₃₀C₄H₈OCl₆₀", "other_starts_relaxed_by_dft_lie_higher_by_eV": [0.0, 0.07], "bonded_neighbours_Å": {"Cu22": "O91 2.02, Cl73 2.26, Cl55 2.32, Cl46 2.33, Cl81 2.45"}, "bonds_that_tie_it_to_the_surface_Å": {"Cu22": [2.26, 2.32, 2.33, 2.45]}, "ligands'_bonds_to_metal_atoms_Å": ["THF: O91–Cu22 2.02"], "rise_from_its_starting_place_Å": 1.44, "bader_charges_e": {"Cu22": 1.07, "O91": -1.05, "sum over the ligands": 0.13}, "moments_muB": {"cell": 30.0, "Cu22": 0.61, "sizes on the other Cu": "0.57 to 0.60"}, "gap_eV": {"r²SCAN+rVV10": 0.59, "HSE06-D3(BJ)": 2.28}, "band_edges_from_the_vacuum_eV": {"r²SCAN+rVV10": {"highest_filled": -5.98, "lowest_empty": -5.39}, "HSE06-D3(BJ)": {"highest_filled": -6.85, "lowest_empty": -4.58}}, "dipole_e_Å": 1.06, "positions_Å": "Cu22 6.53 8.02 14.54; Cl46 7.30 8.69 12.46; Cl55 7.97 6.21 14.53; Cl73 6.25 10.23 14.95; Cl81 4.22 7.23 14.35; O91 6.36 7.72 16.54; C92 7.48 8.21 17.34; C93 7.44 7.37 18.60; C94 6.94 6.02 18.08; C95 5.88 6.45 17.08; H96 8.40 8.04 16.78; H97 7.33 9.27 17.49; H98 6.74 7.79 19.32; H99 8.42 7.31 19.07; H100 6.53 5.38 18.86; H101 7.74 5.49 17.57; H102 5.73 5.76 16.26; H103 4.91 6.66 17.55"}, {"state": "THF", "formula": "C₄H₈O", "bader_charges_e": {"O1": -1.09}}, {"state": "the surface without its Cu atom and 2 Cl", "formula": "Cu₂₉Cl₅₈", "other_starts_relaxed_by_dft_lie_higher_by_eV": [0.18, 0.59], "bonded_neighbours_Å": {"Cl53": "Cu24 2.13, Cu10 2.65", "Cl45": "Cu18 2.13, Cu6 2.65", "Cu24": "Cl53 2.13, Cl84 2.23, Cl61 2.26, Cl81 2.55", "Cu18": "Cl45 2.13, Cl69 2.23, Cl39 2.26, Cl70 2.55", "Cu10": "Cl54 2.27, Cl51 2.28, Cl62 2.29, Cl59 2.32, Cl53 2.65", "Cu6": "Cl54 2.27, Cl51 2.28, Cl46 2.29, Cl43 2.32, Cl45 2.65"}, "moments_muB": {"cell": 29.0, "sizes on the other Cu": "0.57 to 0.59"}, "gap_eV": {"r²SCAN+rVV10": 0.5, "HSE06-D3(BJ)": 2.05}, "dipole_e_Å": 0.07, "positions_Å": "Cu6 9.26 7.32 13.03; Cu10 7.19 4.78 13.03; Cu18 7.91 10.75 12.78; Cu24 3.55 5.42 12.78; Cl45 7.45 8.87 11.88; Cl53 5.30 6.25 11.88"}, {"state": "CuCl₂(THF)", "formula": "CuC₄H₈OCl₂", "other_starts_relaxed_by_dft_lie_higher_by_eV": [0.07], "bonded_neighbours_Å": {"Cu1": "O4 1.93, Cl3 2.10, Cl2 2.10"}, "bader_charges_e": {"Cu1": 1.03, "Cl2": -0.58, "Cl3": -0.58, "O4": -1.07}, "moments_muB": {"molecule": 1.0, "Cu1": 0.65, "Cl2": 0.12, "Cl3": 0.12}, "homo_lumo_gap_eV": {"r²SCAN+rVV10": 1.08, "HSE06-D3(BJ)": 2.93}, "positions_Å": "Cu1 8.02 6.76 8.26; Cl2 8.85 5.89 6.54; Cl3 6.43 7.06 9.60; O4 9.46 7.81 9.00; C5 9.37 8.44 10.32; C6 10.73 9.07 10.50; C7 11.66 8.04 9.85; C8 10.87 7.60 8.63; H9 8.53 9.13 10.28; H10 9.17 7.66 11.06; H11 10.79 10.02 9.97; H12 10.96 9.25 11.55; H13 12.63 8.44 9.58; H14 11.81 7.19 10.53; H15 11.05 8.23 7.76; H16 10.99 6.56 8.36"}, {"state": "CuCl₂", "formula": "CuCl₂", "bonded_neighbours_Å": {"Cu1": "Cl2 2.03, Cl3 2.03"}, "bader_charges_e": {"Cu1": 0.87, "Cl3": -0.43}, "moments_muB": {"molecule": 1.0, "Cu1": 0.49, "Cl2": 0.26, "Cl3": 0.26}}]}, "run_times": ["r²SCAN+rVV10 relaxation in our DFT code, with the learned potential PET-MAD choosing the steps, 11 runs (87 to 103 atoms): 189 to 2,609 s each on 16 vCPUs (AMD EPYC, Intel Xeon).", "r²SCAN+rVV10 single point in our DFT code, with a search for lower electronic states, 11 runs (87 to 103 atoms): 120 to 578 s each on 16 vCPUs (AMD EPYC, Intel Xeon).", "search for low forms with the learned potential PET-MAD and D3(BJ), 5 runs (87 to 103 atoms): 1,309 to 1,837 s each on 16 vCPUs (AMD EPYC).", "search for low forms with the learned potential PET-MAD and D3(BJ) (90 atoms): 885 s on 32 vCPUs (Intel Xeon).", "rev-vdW-DF2 single point in our DFT code, with a search for lower electronic states, 4 runs (87 to 103 atoms): 92 to 192 s each on 16 vCPUs (AMD EPYC).", "RPBE single point in our DFT code, with a search for lower electronic states, 4 runs (87 to 103 atoms): 75 to 279 s each on 16 vCPUs (AMD EPYC, Intel Xeon).", "HSE06-D3(BJ) single point in our DFT code, with a search for lower electronic states, 3 runs (87 to 90 atoms): 19 to 24 s each on one H200.", "anneals by molecular dynamics, and relaxations with a learned potential, and not DFT, 3 runs (87 to 103 atoms): 73 to 106 s each on one shared H100.", "HSE06-D3(BJ) single point in our DFT code, with a search for lower electronic states (103 atoms): 868 s on 16 vCPUs (AMD EPYC).", "search for a molecule's low forms with the learned potential OrbMol-v2, 3 runs (3 to 16 atoms): 11 to 40 s each on 8 vCPUs (AMD EPYC).", "r²SCAN+rVV10 relaxation of a molecule in our DFT code, with the learned potential OrbMol-v2 choosing the steps, 4 runs (3 to 16 atoms): 16 to 497 s each on 16 vCPUs (AMD EPYC, Intel Xeon).", "r²SCAN+rVV10 single point of a molecule in our DFT code, with a search for lower electronic states, 2 runs (3 to 13 atoms): 41 to 78 s each on 8 vCPUs (AMD EPYC).", "rev-vdW-DF2 single point of a molecule in our DFT code, with a search for lower electronic states, 2 runs (3 to 13 atoms): 26 to 66 s each on 8 vCPUs (AMD EPYC).", "RPBE single point of a molecule in our DFT code, with a search for lower electronic states, 2 runs (3 to 13 atoms): 13 to 74 s each on 8 vCPUs (AMD EPYC).", "HSE06-D3(BJ) single point of a molecule in our DFT code, with a search for lower electronic states (13 atoms): 38 s on 8 vCPUs (AMD EPYC).", "a run of our DFT code that needed more memory (13 atoms): 41 s on 8 vCPUs (AMD EPYC).", "ωB97M-V single point of a molecule in our DFT code, with a search for lower electronic states, 2 runs (3 to 13 atoms): 18 to 19 s each on one H200.", "r²SCAN+rVV10 single point of a molecule in our DFT code, with a search for lower electronic states, 2 runs (16 atoms): 122 to 233 s each on 16 vCPUs (AMD EPYC, Intel Xeon).", "rev-vdW-DF2 single point of a molecule in our DFT code, with a search for lower electronic states (16 atoms): 59 s on 16 vCPUs (Intel Xeon).", "RPBE single point of a molecule in our DFT code, with a search for lower electronic states (16 atoms): 64 s on 16 vCPUs (Intel Xeon).", "HSE06-D3(BJ) single point of a molecule in our DFT code, with a search for lower electronic states (16 atoms): 14 s on one H100.", "ωB97M-V single point of a molecule in our DFT code, with a search for lower electronic states (16 atoms): 27 s on one H100.", "HSE06-D3(BJ) single point of a molecule in our DFT code, with a search for lower electronic states (3 atoms): 17 s on one H200.", "r²SCAN+rVV10 single point of the bulk crystal in our DFT code, with a search for lower electronic states (3 atoms): 8 s on 16 vCPUs (AMD EPYC).", "rev-vdW-DF2 single point of the bulk crystal in our DFT code, with a search for lower electronic states (3 atoms): 7 s on 16 vCPUs (AMD EPYC).", "RPBE single point of the bulk crystal in our DFT code, with a search for lower electronic states (3 atoms): 7 s on 16 vCPUs (AMD EPYC).", "HSE06-D3(BJ) single point of the bulk crystal in our DFT code, with a search for lower electronic states (3 atoms): 12 s on one H100."]}